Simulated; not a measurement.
{"formula": "TiMo2Sn", "space_group": "Ama2", "property": "optical response and colour of a metal", "method": {"name": "r²SCAN", "program": "dft", "known_error": "In our tests on 21 metals, its reflectance near 633 nm missed the measured one by 4 percentage points in the median, but by 19 to 28 in copper, TiN and AuAl₂, and in an earlier test by 38 in VN."}, "notes": ["The spectrum is that of independent particles, without local fields or spin–orbit coupling. The free electrons' damping isn't calculated, but taken as 0.1 eV. The transitions between bands are smeared by 0.1 eV, and their lifetimes, which would smooth peaks and dips, are left out.", "A reflectance is a flat surface's at normal incidence, and the colour is that of its mirror reflection in daylight. They and ε are means over polarisations. The film is free-standing and has that mean ε, and the sunlight is AM1.5G. The sphere is far smaller than the wavelength, and a value for a range is a mean over photon energy.", "The lowest plasmon is taken as the first energy at which ε₁ rises through zero with an ε₂ under 2, or under 5 if that zero is sharp. The strongest peak of energy loss can lie far higher. Over 8 eV ε₁ often grazes zero, so the plasmon can be many eV wide, and another zero could have counted. Its energy hasn't been tested against measurement."], "values": {"unscreened_plasma_energy_of_free_electrons_eV": 2.09, "least_unscreened_plasma_energy_over_polarisations_eV": 1.82, "polarisation_of_plasmon_and_onset": "along a", "lowest_plasmon_eV": 20.02, "interband_onset_eV": null, "reflectance_percent": {"450 nm": 59, "550 nm": 57, "633 nm": 58, "650 nm": 58}, "permittivity_at_633_nm": {"ε1": 5.4, "ε2": 30}, "interband_ε2": {"0.5 eV": 88, "0.75 eV": 62, "1 eV": 47, "1.25 eV": 38, "1.5 eV": 37, "2 eV": 30, "3 eV": 23, "5 eV": 8.2}, "colour_CIELAB": {"L*": 81, "a*": 0, "b*": -1, "C*": 1}, "sunlight_absorbed_by_an_opaque_piece_percent": 39, "daylight_through_a_10_nm_film_percent": 14, "width_of_hyperbolic_range_eV": 0.0, "absorption_of_a_small_sphere_in_water_um2_per_um3": {"400 to 700 nm": 9.4, "700 to 1350 nm": 3.5}, "mean_interband_ε2_from_800_to_2500_nm": 51}, "structure": {"cell": {"a": 5.145, "b": 7.184, "c": 7.228}, "sites": [["Ti", "4b", 0.25, 0.1293, 0], ["Mo", "4a", 0, 0, 0.3865], ["Mo", "4b", 0.25, 0.3754, 0.2518], ["Sn", "4b", 0.25, 0.2578, 0.6294]], "relaxed_in": "r²SCAN", "starting_structure": "a guess, made by putting other elements into another crystal's structure, and relaxing or resizing it with learned potentials"}, "ground_state": {"method": "r²SCAN", "program": "dft", "energy_above_hull_meV_per_atom": 7, "magnetic_order": "none"}, "notes_on_the_results": {"notes": ["The free electrons' plasma energy is 2.09 eV (2.5 along a, 1.8 along b and 1.9 along c). The plasmon is given for light polarised along a, where the crystal conducts best. That polarisation's ε₁ first rises through zero at 0.40 eV, but with an ε₂ of 110 that is too damped to count as a plasmon. The lowest zero that is sharp, or has little loss, is the plasmon at 20.02 eV.", "For light polarised along a, the ε₂ of the transitions between bands is already over 1 at 0.3 eV, the lowest energy that is looked at, so no onset is given. A clear window, in which it stays under 1 just above the plasmon, is looked for only where the plasmon lies under 5 eV.", "At 633 nm, depending on the polarisation, it reflects 58% along a, 56% along b and 59% along c, a contrast of 3 points.", "The absorption of a small sphere of it in water has no strong, clear peak between 0.5 and 5 eV, but rises to 62 μm² per μm³ by 5 eV. The sphere's plasmon needs ε₁ near −3.5 and a small ε₂.", "From 0.41 eV to 0.64 eV, ε₁ is negative for one polarisation and positive for another, and that is the widest of several such stretches. But to count as hyperbolic it has to be larger in size than ε₂ in both, and no such range is 0.05 eV wide. Within that stretch it comes nearest at 0.56 eV, where ε is −6.1 + 72i along a, 21 + 87i along b and 30 + 84i along c."]}, "run_times": {"this_property": ["r²SCAN single point with independent-particle optics (8 atoms, 432 k-points, 127 bands, k·p interpolation between the k-points): 2.2 min on 4 vCPUs (AMD EPYC)."]}}